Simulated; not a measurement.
{"material": "amorphous Sb₂₄S₂₈Te₂₆Se₂₂", "nominal_atomic_percent": {"S": 28.0, "Sb": 24.0, "Se": 22.0, "Te": 26.0}, "how_its_cells_were_made": "A learned potential (a NEP) cooled 6 melts of about 100 atoms (starting temperature 1200 K) at 0.7 K/ps, under 0.3 GPa, and another, PET-MAD, annealed them. VASP, in r²SCAN+rVV10 without spin, then relaxed each glass's atoms and volume at 0 K. The melts were cooled under a load, which was chosen to bring six trial glasses near their measured densities. So fast a quench leaves more disorder than a real glass has, and the composition may really crystallise or unmix.", "cell": "Number 3 of 6. One cell's values scatter about the glass's.", "atoms_in_the_cell": {"S": 28, "Sb": 24, "Se": 22, "Te": 26}, "structure": {"method": "A learned potential's quench, last relaxed in r²SCAN+rVV10 by our DFT code.", "cubic_cell_side_angstrom": 14.496, "positions_angstrom": {"S": [[12.71, 14.36, 5.96], [7.1, 12.46, 3.03], [1.66, 0.09, 3.84], [7.57, 13.36, 7.08], [1.4, 9.71, 2.82], [3.38, 13.69, 8.32], [5.36, 11.25, 5.92], [0.9, 8.24, 10.29], [6.3, 10.62, 14.44], [12.58, 8.99, 12.1], [14.02, 11.48, 9.42], [0.9, 8.72, 13.96], [3.9, 3.39, 11.1], [9.83, 7.58, 13.4], [4.3, 7.45, 13.69], [4.81, 7.47, 6.2], [3.8, 4.35, 7.29], [12.3, 2.82, 10.69], [7.26, 5.41, 11.82], [6.04, 1.6, 8.79], [5.29, 9.11, 3.12], [7.07, 9.07, 11.69], [13.66, 12.0, 3.64], [0.01, 0.62, 8.86], [1.42, 12.22, 0.81], [10.71, 2.73, 4.51], [1.02, 4.71, 9.64], [8.95, 2.24, 11.48]], "Sb": [[12.3, 1.33, 8.02], [2.59, 2.96, 9.0], [6.7, 8.2, 13.95], [6.51, 2.57, 6.63], [11.23, 12.47, 4.04], [13.47, 6.95, 11.05], [1.44, 12.64, 7.1], [11.01, 0.95, 11.97], [10.23, 4.11, 10.42], [3.04, 6.65, 7.82], [3.23, 9.6, 14.07], [6.1, 5.14, 9.68], [8.82, 7.41, 11.18], [11.11, 4.47, 6.23], [4.7, 11.65, 8.31], [0.19, 10.29, 11.56], [8.16, 0.25, 9.04], [10.84, 5.58, 2.04], [14.22, 10.39, 1.08], [12.96, 1.7, 4.38], [2.26, 5.03, 11.92], [3.77, 9.52, 5.19], [5.15, 11.28, 2.05], [13.52, 13.56, 10.58]], "Se": [[11.97, 7.02, 8.84], [12.3, 12.24, 13.31], [5.83, 5.03, 3.67], [2.77, 12.9, 4.74], [10.36, 10.63, 2.41], [7.1, 13.1, 10.76], [13.92, 4.35, 2.62], [1.4, 6.31, 4.67], [4.36, 7.05, 10.01], [11.06, 13.7, 9.68], [4.86, 1.22, 5.06], [12.46, 7.35, 4.98], [9.48, 3.34, 8.03], [8.81, 10.56, 8.37], [11.59, 2.55, 14.38], [8.73, 7.08, 2.18], [13.45, 3.54, 6.88], [12.38, 7.7, 1.61], [7.82, 6.47, 8.02], [2.49, 10.28, 7.86], [3.47, 10.35, 11.56], [8.09, 0.59, 5.78]], "Te": [[5.93, 1.63, 13.45], [1.91, 2.58, 0.88], [10.68, 5.11, 13.73], [4.15, 0.65, 0.71], [2.01, 14.15, 11.8], [7.64, 3.41, 0.37], [13.94, 7.24, 7.15], [7.97, 6.21, 4.45], [8.47, 13.54, 12.86], [9.73, 1.36, 1.2], [4.07, 12.63, 12.61], [6.42, 2.7, 2.87], [10.4, 8.43, 5.93], [8.38, 10.66, 4.0], [2.46, 2.12, 5.02], [6.9, 8.81, 7.6], [11.78, 10.77, 6.82], [10.48, 10.0, 10.21], [2.07, 7.35, 2.58], [10.05, 11.11, 12.96], [0.44, 2.98, 13.01], [14.08, 10.34, 5.45], [0.38, 14.05, 14.17], [12.2, 14.45, 2.09], [3.41, 4.84, 0.42], [14.29, 6.06, 0.94]]}}, "density": {"method": "The volume that VASP's r²SCAN+rVV10 gave after the learned potential's quench.", "known_error": "It was about 4% under the measured density in 32 chalcogenide glasses and films.", "g_per_cm3": 4.84}, "thermal_conductivity": {"method": "Calculated by the harmonic theory of Allen and Feldman, in r²SCAN+rVV10 without spin, by our plane-wave PAW DFT code. That relaxed the cell's atoms again at its volume, to 0.003 eV/Å, and found its force constants by perturbation theory, at 300 eV and Γ. They were interpolated to 4×4×4 wavevectors, with the long-ranged forces of the Born charges. A mode's diffusivity sums its couplings to the others by the heat flux, and we gave that sum's delta function a Gaussian's standard deviation of 0.35 meV, which is four spacings of the lower half of the modes. The modes have Bose–Einstein statistics, and the structure is frozen at every temperature. Anharmonicity, the long free paths of sound waves, any electrons' heat and a film's interfaces are left out.", "known_error": "It usually reads low, and it failed its check on changes. For about 35 chalcogenide glasses and films at room temperature, it gave a median of about 0.75 of the measured value, and 0.6 to 1.15 for eight in ten. Most bulk selenides read about 0.7, as did Ge₂Sb₂Te₅, the best-measured film, while one laboratory's films and two Te-rich glasses mostly read high. It followed the changes among bulk Ge–Ga–Se glasses, but among like tellurides it did worse than assuming none. Other temperatures are unchecked, and many such glasses soften or crystallise below 600 K.", "at_300_k_w_per_m_k": 0.138, "along_x_y_and_z_at_300_k_w_per_m_k": [0.135, 0.139, 0.141], "by_temperature_w_per_m_k": {"100 K": 0.125, "150 K": 0.132, "200 K": 0.136, "250 K": 0.137, "300 K": 0.138, "400 K": 0.139, "500 K": 0.14, "600 K": 0.14}}, "run_times": ["r²SCAN+rVV10 relaxation, perturbation theory with a field and Allen–Feldman sums in our DFT code (100 atoms): 928 s on 16 vCPUs (AMD EPYC)."]}